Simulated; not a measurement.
{"formula": "NbO", "space_group": "Pm-3m", "property": "shifts of the vibrations at Γ with pressure", "method": {"name": "harmonic modes at Γ, from force constants by perturbation theory in r²SCAN, in cells with 2% less and more volume, with the shape and atoms relaxed", "program": "The DFT code, with our own scripts for the modes and their slopes", "known_error": "In our only test on a metal, Sb, the slope was nearly twice the measured one, while in 14 insulators without moments, half of 62 measured slopes, all under 10 cm⁻¹ per GPa, were met within 0.4."}, "notes": ["A Grüneisen parameter is −d ln ν/d ln V, and a slope is that times the frequency over the bulk modulus, both at zero pressure and 0 K.", "In our tests, two codes' Grüneisen parameters differed by up to 0.15 for lines above 170 cm⁻¹, and mostly by up to 0.4 for those from 90 to 150, and none under 90 was compared. For a line near 90 cm⁻¹ that pressure softens fast, they were −5.9 and −4.4.", "The k-points can move a metal's low modes far: in our tests a denser mesh raised one by half in one metal, and made a large imaginary one real in another."], "caution": "Some of these results are doubtful; see the notes after them.", "structure": {"cell": {"a": 4.218}, "sites": [["Nb", "3c", 0, 0.5, 0.5], ["O", "3d", 0.5, 0, 0]], "relaxed_in": "r²SCAN", "starting_structure": "a measured one from the Crystallography Open Database"}, "values": {"highest_mode_slope_cm-1_per_GPa": 5.4, "highest_mode_gruneisen_parameter": 2.78, "least_gruneisen_parameter_of_modes_from_50_cm-1": -0.47, "modes": [{"frequency_cm-1": 132, "symmetry": "T1u", "allowed_in": "infrared", "gruneisen_parameter": 2.7, "slope_cm-1_per_GPa": 1.4, "kinetic_energy_and_motion": "Nb 95%"}, {"frequency_cm-1": 174, "symmetry": "T2u", "allowed_in": "neither Raman nor infrared", "gruneisen_parameter": 1.01, "slope_cm-1_per_GPa": 0.7, "kinetic_energy_and_motion": "Nb 93%"}, {"frequency_cm-1": 306, "symmetry": "T1u", "allowed_in": "infrared", "gruneisen_parameter": -0.47, "slope_cm-1_per_GPa": -0.6, "kinetic_energy_and_motion": "O 93%"}, {"frequency_cm-1": 486, "symmetry": "T1u", "allowed_in": "infrared", "gruneisen_parameter": 2.89, "slope_cm-1_per_GPa": 5.5, "kinetic_energy_and_motion": "O 87%; stretches Nb–O"}, {"frequency_cm-1": 495, "symmetry": "T2u", "allowed_in": "neither Raman nor infrared", "gruneisen_parameter": 2.78, "slope_cm-1_per_GPa": 5.4, "kinetic_energy_and_motion": "O 93%; stretches Nb–O"}], "bulk_modulus_GPa": 256}, "ground_state": {"method": "r²SCAN", "program": "dft", "energy_above_hull_meV_per_atom": 0, "magnetic_order": "none"}, "notes_on_the_results": {"notes": ["If it's really a metal, free electrons largely hide the infrared lines.", "A separate calculation of its harmonic spectrum, by frozen waves, found no imaginary mode at its own wavevectors."]}, "run_times": {"this_property": ["r²SCAN relaxation in a fixed cell, 3 runs (6 atoms, 1,372 k-points, 1 step): 3 to 4 s each on 4 vCPUs (AMD EPYC), summing to 11 s.", "r²SCAN DFPT Γ-point phonons with their ground state, 3 runs (6 atoms, 1,372 k-points): 48 to 80 s each on 16 vCPUs (AMD EPYC), summing to 3.0 min.", "Together these used 49 vCPU-minutes."]}}